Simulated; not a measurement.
{"material": "amorphous SiO₂/largely crystalline HfO₂ with an oxide layer of Tc", "family": "dipole layers between amorphous silica and largely crystalline hafnia", "design": {"dopant": "Tc", "codopant": null, "share": 50}, "added_cations_1e14_per_cm2": {"Tc": 7.26}, "method": "Learned potentials made this structure. NEP89 quenched the two films, and PET-MAD relaxed them, and then, with every mass set to 25 u, melted the middle of the stack at 5000 K, held it at 3200 K for 4.5 ps, cooled it to 1400 K in 9 ps and then to 100 K, and relaxed it. r²SCAN at 500 eV (PAW, Γ point, dipole correction) then relaxed it for up to 12 steps, towards 0.12 eV/Å. Atoms tagged 0 stayed where the potentials put them, and those tagged 2 moved as one body. The undoped stacks' and crystalline oxides' values were calculated beforehand in the DFT code, with the same PAW files. A threshold shift is the vacuum step of a blank, which is the same stack with a layer of HfO₂, less this stack's. In trials with Tc alone, no chain of bonds joined the silica to the hafnia in 8 of 11 cells. The shift of such a cell is that of two separate faces with the oxide between them, and not of a bonded gate stack.", "check_against_measurements": "This method missed its check: for six elements, differences between mean shifts were 0.32 V off, where 0.25 was allowed and predicting no change gives 0.44. That supports a large change's direction, and not its size. The other quantities are unchecked. No measured shift was compared for Tc.", "limits": "There is no silicon channel, gate metal or fixed charge, and the layer was put at the interface by hand. The potentials have no explicit long-range electrostatics. PET-MAD's energies favour large dipoles more than r²SCAN's do, so it probably exaggerates differences between layers. The slab's free faces can set its gap. The melt's height is fixed by an assumed volume for each oxide, which the added thickness mostly repeats.", "note": "This is one small glass. Its step scatters from glass to glass by 0.6 to 1.2 V, depending on the layer, so only the mean of many is a prediction. A state's shares are as the DFT code divides it among the atoms, and another division would give other shares.", "zero_of_the_shifts": "The blank only adds HfO₂ to HfO₂, which should shift nothing, yet its vacuum step lies 0.26 ± 0.05 V from that of the stack with no layer, for an unknown cause. So the zero of these shifts is unsure by about that much, and those from the blank were mostly more negative than the measured ones.", "r2SCAN": {"vacuum_step_hafnia_less_silica_eV": -0.702, "slab_gap_eV": 0.227, "highest_filled_state_shares": {"O": 0.96, "Si": 0.0, "Hf": 0.04, "Tc": 0.0}, "lowest_empty_state_shares": {"O": 0.46, "Si": 0.0, "Hf": 0.04, "Tc": 0.5}, "threshold_shift_V": -0.045, "largest_force_left_eV_per_angstrom": 1.033, "dopants": {"Tc": {"effective_coordination_number": 4.09, "oxygen_bond_angstrom": 1.727, "share_of_its_oxygens_on_Si": 0.0, "share_of_its_oxygens_on_Hf": 0.68}}, "Si_O_Si_bridges": 48, "oxygens_on_one_Si": 0, "O_O_bonds": 0}, "structure_from_the_learned_potentials": {"cell_angstrom": [10.5, 10.5, 32.0], "elements": "O Si Si O Si Si O O O O O O O O Si Si O Si O O Si O Si O O O O O O O O O Si Si Si Si O Si O O O O O O O O O Si Si Si O O Si O Si Si Si O O Si O Si O O O O O O O O Si O O O O Hf O Hf Hf O O Hf O O Hf O O O O O O O O O Hf O O O O Hf Hf O Hf Hf Hf O O Hf O Hf O O Hf Hf Hf O Hf O Hf Hf O Hf O O O O O O O O O O O O Hf O O Hf O O Hf Hf O O O Tc O O O Tc O O O Tc Tc O O O O Tc O O O O O O O O O O Tc O O O O O O O Tc Tc", "tags": "001111010100100111101010100001111000001110011111100001000101111000001001212112212111211222221112121212211222212222211212111111122121111222211212111111111111111111111111111111111111", "positions_angstrom": [[3.792, 8.636, 7.513], [7.759, 6.128, 5.78], [9.811, 1.11, 9.262], [5.536, 9.413, 12.12], [0.066, 8.681, 8.791], [2.095, 9.468, 10.9], [2.529, 9.743, 5.584], [4.048, 5.259, 9.709], [0.84, 8.974, 7.388], [9.665, 7.343, 8.847], [9.82, 1.981, 7.916], [0.315, 0.647, 5.896], [1.117, 8.556, 10.007], [5.934, 2.507, 5.49], [5.158, 8.145, 8.255], [5.837, 0.461, 11.695], [8.07, 3.427, 11.688], [3.187, 1.154, 8.943], [4.574, 1.444, 12.024], [5.305, 6.587, 7.872], [0.821, 1.388, 11.782], [7.894, 6.068, 7.391], [4.82, 5.29, 11.143], [7.062, 10.428, 5.444], [6.514, 3.04, 9.529], [6.581, 5.103, 5.332], [7.075, 1.338, 7.642], [5.059, 8.904, 5.207], [7.426, 7.683, 5.371], [5.067, 8.28, 9.845], [3.097, 8.527, 11.702], [6.095, 0.502, 10.094], [7.445, 4.11, 10.348], [0.003, 4.905, 5.919], [1.467, 10.311, 6.669], [2.9, 5.617, 5.713], [6.392, 8.9, 7.512], [5.436, 4.038, 5.798], [4.135, 4.034, 11.927], [4.749, 6.697, 11.947], [8.566, 1.431, 10.219], [0.161, 3.307, 5.766], [8.515, 2.015, 5.593], [6.405, 5.209, 10.87], [1.257, 10.341, 11.982], [0.603, 1.54, 10.16], [3.189, 2.461, 9.939], [8.432, 1.856, 11.784], [6.098, 1.593, 8.893], [7.073, 1.446, 6.024], [10.377, 5.223, 7.518], [4.625, 1.343, 8.222], [3.629, 8.592, 5.878], [8.645, 4.866, 9.541], [6.535, 8.962, 5.873], [9.963, 1.967, 6.296], [4.356, 5.309, 8.137], [2.041, 2.353, 12.26], [9.2, 5.596, 5.198], [3.501, 2.579, 11.544], [3.032, 10.393, 9.948], [4.654, 8.23, 11.42], [9.684, 10.022, 9.0], [1.372, 5.433, 5.245], [4.016, 4.548, 5.126], [2.956, 5.472, 7.339], [5.168, 4.098, 7.413], [2.117, 0.875, 7.743], [9.884, 1.662, 12.506], [3.246, 7.139, 5.306], [9.157, 5.873, 8.371], [7.208, 0.999, 12.422], [4.207, 7.288, 26.874], [2.002, 4.709, 18.119], [0.709, 10.102, 26.829], [6.195, 8.017, 22.682], [1.286, 4.15, 14.938], [0.709, 3.482, 25.339], [4.209, 8.734, 25.352], [0.696, 3.822, 23.208], [5.961, 4.897, 24.857], [2.54, 4.794, 22.767], [6.931, 6.242, 22.741], [9.457, 3.07, 15.89], [4.208, 3.481, 25.341], [9.755, 1.195, 21.557], [9.486, 3.729, 20.604], [5.96, 10.147, 24.867], [0.708, 4.847, 26.814], [7.706, 10.101, 26.828], [7.711, 4.848, 26.814], [2.459, 4.896, 24.858], [0.504, 8.868, 23.06], [7.252, 1.835, 20.459], [9.357, 1.769, 19.751], [7.706, 2.044, 26.87], [4.352, 2.968, 17.727], [7.706, 7.288, 26.872], [3.661, 6.247, 19.408], [5.957, 6.144, 26.444], [3.428, 4.027, 19.494], [4.206, 2.042, 26.872], [0.709, 8.735, 25.354], [3.458, 7.618, 21.456], [9.4, 4.353, 22.617], [2.459, 2.367, 25.057], [9.459, 7.621, 25.062], [7.708, 8.735, 25.353], [9.457, 10.147, 24.872], [5.915, 6.116, 19.559], [5.957, 7.62, 25.061], [2.458, 10.148, 24.87], [9.458, 6.142, 26.444], [9.457, 0.9, 26.453], [2.458, 6.143, 26.444], [1.836, 6.652, 22.324], [5.851, 4.62, 22.566], [0.708, 2.044, 26.868], [9.438, 10.075, 22.701], [5.958, 0.896, 26.451], [5.146, 4.408, 20.472], [0.257, 7.66, 21.371], [3.404, 1.96, 19.896], [2.07, 1.231, 22.296], [2.2, 4.149, 20.928], [5.54, 8.14, 17.896], [6.358, 9.844, 21.359], [9.457, 2.368, 25.058], [4.212, 10.1, 26.826], [0.445, 6.048, 16.598], [4.209, 4.847, 26.814], [7.707, 0.833, 15.711], [5.546, 7.292, 15.237], [1.197, 0.263, 19.931], [0.61, 3.636, 17.086], [9.459, 4.896, 24.856], [5.956, 2.368, 25.058], [7.707, 3.483, 25.339], [2.459, 7.622, 25.062], [0.031, 0.059, 15.996], [1.835, 6.788, 18.443], [2.458, 0.898, 26.452], [7.889, 6.702, 18.987], [0.708, 7.288, 26.873], [4.464, 1.486, 15.331], [8.982, 5.413, 19.64], [7.385, 4.964, 20.49], [9.501, 6.068, 21.643], [8.871, 8.494, 16.618], [4.956, 7.008, 16.775], [5.584, 5.515, 17.48], [0.942, 8.552, 17.675], [0.265, 2.436, 18.548], [10.042, 9.528, 17.226], [3.646, 1.673, 16.783], [7.614, 3.615, 23.132], [1.826, 6.81, 14.148], [3.198, 7.031, 16.766], [9.344, 10.481, 18.533], [6.547, 0.986, 21.804], [1.984, 2.181, 16.492], [4.293, 8.505, 23.123], [1.877, 7.979, 20.121], [5.04, 1.607, 22.204], [3.564, 9.769, 20.953], [9.372, 8.983, 21.042], [7.866, 2.286, 18.084], [7.857, 8.87, 23.283], [7.63, 0.972, 23.121], [3.672, 0.195, 17.598], [2.585, 0.692, 20.798], [5.487, 7.598, 20.773], [9.755, 5.836, 13.989], [6.649, 3.353, 15.773], [4.25, 5.977, 22.392], [9.334, 4.582, 18.174], [4.177, 3.663, 23.258], [0.041, 6.437, 19.459], [0.697, 5.785, 14.846], [7.889, 2.379, 16.345]]}, "structure_after_r2SCAN": {"cell_angstrom": [10.5, 10.5, 32.0], "elements": "O Si Si O Si Si O O O O O O O O Si Si O Si O O Si O Si O O O O O O O O O Si Si Si Si O Si O O O O O O O O O Si Si Si O O Si O Si Si Si O O Si O Si O O O O O O O O Si O O O O Hf O Hf Hf O O Hf O O Hf O O O O O O O O O Hf O O O O Hf Hf O Hf Hf Hf O O Hf O Hf O O Hf Hf Hf O Hf O Hf Hf O Hf O O O O O O O O O O O O Hf O O Hf O O Hf Hf O O O Tc O O O Tc O O O Tc Tc O O O O Tc O O O O O O O O O O Tc O O O O O O O Tc Tc", "tags": "001111010100100111101010100001111000001110011111100001000101111000001001212112212111211222221112121212211222212222211212111111122121111222211212111111111111111111111111111111111111", "positions_angstrom": [[3.792, 8.636, 7.513], [7.759, 6.128, 5.78], [9.815, 1.11, 9.262], [5.561, 9.405, 12.118], [0.068, 8.682, 8.792], [2.102, 9.471, 10.899], [2.529, 9.743, 5.584], [4.048, 5.254, 9.708], [0.84, 8.974, 7.388], [9.665, 7.344, 8.849], [9.82, 1.981, 7.916], [0.315, 0.647, 5.896], [1.12, 8.561, 10.008], [5.934, 2.507, 5.49], [5.158, 8.145, 8.255], [5.854, 0.448, 11.675], [8.072, 3.434, 11.693], [3.186, 1.156, 8.94], [4.581, 1.423, 11.983], [5.305, 6.587, 7.872], [0.83, 1.386, 11.778], [7.894, 6.068, 7.391], [4.824, 5.283, 11.136], [7.062, 10.428, 5.444], [6.507, 3.033, 9.543], [6.581, 5.103, 5.332], [7.075, 1.338, 7.642], [5.059, 8.904, 5.207], [7.426, 7.683, 5.371], [5.079, 8.283, 9.843], [3.118, 8.539, 11.694], [6.119, 0.482, 10.076], [7.447, 4.108, 10.347], [0.003, 4.905, 5.919], [1.467, 10.311, 6.669], [2.9, 5.617, 5.713], [6.392, 8.9, 7.512], [5.436, 4.038, 5.798], [4.156, 4.019, 11.919], [4.748, 6.691, 11.934], [8.575, 1.448, 10.216], [0.161, 3.307, 5.766], [8.515, 2.015, 5.593], [6.409, 5.212, 10.859], [1.271, 10.341, 11.989], [0.613, 1.523, 10.158], [3.182, 2.466, 9.93], [8.442, 1.863, 11.781], [6.099, 1.589, 8.891], [7.073, 1.446, 6.024], [10.377, 5.223, 7.518], [4.625, 1.343, 8.222], [3.629, 8.592, 5.878], [8.647, 4.859, 9.538], [6.535, 8.962, 5.873], [9.963, 1.967, 6.296], [4.356, 5.309, 8.137], [2.055, 2.346, 12.257], [9.2, 5.596, 5.198], [3.512, 2.572, 11.532], [3.036, 10.396, 9.946], [4.672, 8.227, 11.416], [9.684, 10.023, 9.001], [1.372, 5.433, 5.245], [4.016, 4.548, 5.126], [2.956, 5.472, 7.339], [5.168, 4.098, 7.413], [2.117, 0.875, 7.743], [9.894, 1.662, 12.496], [3.246, 7.139, 5.306], [9.157, 5.873, 8.371], [7.214, 1.003, 12.407], [3.48, 7.088, 26.644], [1.382, 4.82, 17.812], [-0.017, 9.902, 26.599], [5.458, 7.897, 22.47], [0.37, 4.577, 14.636], [-0.018, 3.283, 25.109], [3.483, 8.534, 25.122], [-0.027, 3.632, 22.978], [5.234, 4.698, 24.627], [1.763, 4.595, 22.524], [6.046, 6.052, 22.102], [8.836, 3.054, 15.65], [3.482, 3.282, 25.111], [9.327, 1.165, 21.553], [9.025, 3.655, 20.344], [5.234, 9.948, 24.637], [-0.019, 4.648, 26.584], [6.98, 9.902, 26.598], [6.984, 4.649, 26.584], [1.732, 4.696, 24.628], [-0.193, 8.702, 22.883], [7.096, 1.261, 20.187], [9.201, 1.649, 19.645], [6.98, 1.844, 26.64], [3.598, 3.13, 17.357], [6.98, 7.089, 26.643], [2.95, 6.207, 19.316], [5.231, 5.944, 26.214], [2.752, 4.014, 19.207], [3.48, 1.842, 26.642], [-0.018, 8.536, 25.124], [2.714, 7.451, 21.256], [8.702, 4.209, 22.415], [1.733, 2.168, 24.827], [8.732, 7.421, 24.832], [6.982, 8.535, 25.123], [8.731, 9.948, 24.642], [5.33, 6.041, 19.607], [5.231, 7.421, 24.831], [1.731, 9.949, 24.64], [8.731, 5.943, 26.214], [8.73, 0.701, 26.223], [1.732, 5.944, 26.214], [1.079, 6.451, 22.092], [5.031, 4.3, 22.356], [-0.018, 1.844, 26.639], [8.799, 9.986, 22.52], [5.231, 0.697, 26.221], [4.473, 4.322, 20.183], [-0.476, 7.525, 21.215], [3.005, 1.864, 19.546], [1.907, 1.18, 22.056], [1.546, 3.874, 20.656], [5.006, 9.116, 17.32], [5.328, 9.934, 21.337], [8.731, 2.169, 24.828], [3.486, 9.9, 26.596], [-0.112, 6.439, 16.491], [3.483, 4.648, 26.584], [6.76, 1.098, 15.714], [4.857, 7.65, 15.032], [0.53, 0.506, 19.757], [0.004, 3.736, 16.761], [8.733, 4.696, 24.627], [5.23, 2.169, 24.828], [6.98, 3.283, 25.11], [1.732, 7.422, 24.832], [-0.618, 0.117, 15.791], [1.22, 6.868, 18.266], [1.732, 0.699, 26.222], [7.357, 6.696, 19.108], [-0.018, 7.088, 26.643], [4.001, 1.993, 14.824], [8.405, 5.291, 19.435], [6.83, 4.583, 20.04], [8.726, 5.942, 21.452], [8.235, 8.527, 16.443], [4.447, 7.678, 16.649], [5.155, 6.314, 17.548], [0.294, 8.698, 17.587], [-0.134, 2.469, 18.166], [9.396, 9.59, 17.024], [3.013, 1.977, 16.18], [6.925, 3.5, 22.901], [1.166, 7.218, 14.008], [2.7, 7.546, 16.855], [8.731, 10.498, 18.356], [6.082, 0.958, 21.535], [1.379, 2.478, 15.78], [3.526, 8.327, 22.889], [1.136, 7.994, 20.004], [4.914, 2.21, 21.636], [2.913, 9.683, 20.48], [8.744, 8.956, 20.825], [7.543, 2.37, 18.064], [7.156, 8.694, 23.012], [7.073, 0.853, 22.909], [2.976, 0.43, 16.827], [2.102, 0.686, 20.477], [4.726, 7.667, 20.541], [8.996, 6.569, 14.002], [6.113, 3.75, 16.131], [3.478, 5.736, 22.102], [8.794, 4.666, 17.86], [3.359, 3.445, 23.052], [-0.491, 6.266, 19.376], [-0.021, 6.267, 14.725], [7.29, 2.559, 16.377]]}, "run_times": ["melt and quench of 2 cells with the learned potential PET-MAD, 64 runs (180 atoms): 2,883 to 8,793 s each on 4 vCPUs (AMD EPYC, Intel Xeon).", "r²SCAN relaxation, 114 runs (180 atoms): 167 to 1,161 s each on 16 vCPUs (AMD EPYC, Intel Xeon).", "HSE06 single point, 4 runs (180 atoms): 916 to 1,909 s each on 16 vCPUs (AMD EPYC, Intel Xeon).", "r²SCAN relaxation (180 atoms): 895 s on 16 vCPUs (AMD EPYC)."]}